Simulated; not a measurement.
{"formula": "HfZrGa", "space_group": "Fmmm", "property": "Bader charges", "method": {"name": "r²SCAN, with Bader's analysis of the density", "program": "our DFT code", "known_error": "In our tests on over 100 crystals, our DFT code's and VASP's mean charges of an element differed by 0.01 e in the median, and by about 0.3 e at most, in perchlorates, where our DFT code's match a calculation with all the electrons."}, "notes": ["A Bader charge is not an oxidation state: in a salt it's usually smaller, and in an alloy it also counts how the atoms share the space.", "Our own script averages the atoms' charges, and gives any maximum of the density on a bond between two like atoms of a non-metal or metalloid to those atoms.", "Electrons between the atoms, as in an electride, count as an atom's unless the density has a maximum there.", "The values leave out spin–orbit coupling."], "values": {"mean_charges_e": {"Hf": 0.7, "Zr": 0.85, "Ga": -1.55}, "mean_basin_volumes_Å3": {"Hf": 19.6, "Zr": 18.4, "Ga": 21.7}}, "structure": {"cell": {"a": 5.36, "b": 9.357, "c": 9.537}, "sites": [["Hf", "8i", 0, 0, 0.1556], ["Zr", "8h", 0, 0.348, 0], ["Ga", "8f", 0.25, 0.25, 0.25]], "relaxed_in": "r²SCAN", "starting_structure": "a calculated one from the Alexandria database"}, "ground_state": {"method": "r²SCAN", "program": "our DFT code", "energy_above_hull_meV_per_atom": 3, "magnetic_order": "none"}, "run_times": {"this_property": ["Our DFT code, r²SCAN single point with Bader charges (6 atoms, 9×9×9 k-mesh): 26 s on 4 vCPUs (AMD EPYC)."]}}